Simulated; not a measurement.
{"formula": "SrGe2B2O8", "space_group": "Pnma", "property": "dielectric response", "method": {"name": "r²SCAN perturbation theory, at 0 K", "program": "dft", "known_error": "In our tests against measurements, in r²SCAN, electronic permittivities of main-group and closed-shell compounds were typically 4% too high (65 crystals), and static ones under 20 were 4% off (85, mostly measured at room temperature)."}, "notes": ["The indices and the reflectance, at normal incidence, hold well below the gap and above the vibrations, and the polarisability is by Clausius and Mossotti's relation. A single permittivity is a mean over directions, and the single index and the reflectance follow from the mean electronic permittivity. The principal indices are listed lowest first, and the birefringence is their spread.", "Tensors have x along a and y in the plane of a and b, and a Born tensor is that of the atom at its site's listed position, with a row for each direction of the field. An element's sites are numbered in the structure's order.", "The listed frequencies are harmonic, at Γ and transverse, with each degenerate set given once. Stability away from Γ wasn't calculated.", "The remaining notes are on the crystal's structure and ground state.", "The gap in r²SCAN is typically 20 to 30% too narrow, by our tests."], "values": {"static_permittivity": 7.46, "electronic_permittivity": 2.9, "ionic_permittivity": 4.56, "refractive_index": 1.7, "principal_refractive_indices": [1.693, 1.707, 1.709], "birefringence": 0.016, "reflectance_below_the_gap": 0.068, "electronic_polarisability_Å3_per_formula_unit": 14.3, "static_permittivity_tensor": [[7.32, 0, 0], [0, 7.41, 0], [0, 0, 7.65]], "electronic_permittivity_tensor": [[2.87, 0, 0], [0, 2.92, 0], [0, 0, 2.91]], "born_charges_e": [{"site": "Sr", "mean": 2.57, "tensor": [[2.47, 0, -0.26], [0, 2.7, 0], [-0.1, 0, 2.55]]}, {"site": "Ge", "mean": 3.27, "tensor": [[3.12, 0.24, 0.18], [-0.15, 3.29, -0.17], [-0.03, -0.02, 3.39]]}, {"site": "B", "mean": 2.63, "tensor": [[2.68, -0.06, 0.12], [0.19, 2.6, 0.28], [-0.34, -0.12, 2.6]]}, {"site": "O1", "mean": -1.87, "tensor": [[-1.71, 0, -0.12], [0, -2.82, 0], [0.02, 0, -1.09]]}, {"site": "O2", "mean": -1.73, "tensor": [[-1.17, 0, 0.03], [0, -2.9, 0], [-0.01, 0, -1.12]]}, {"site": "O3", "mean": -1.75, "tensor": [[-2.17, -0.38, -0.58], [-0.46, -1.4, 0], [-0.41, 0.1, -1.7]]}, {"site": "O4", "mean": -1.82, "tensor": [[-1.84, 0.48, -0.51], [0.42, -1.61, 0.28], [-0.58, 0.27, -2.02]]}, {"site": "O5", "mean": -1.8, "tensor": [[-1.59, 0.08, 0.46], [0.12, -1.38, 0.15], [0.6, 0.32, -2.42]]}], "infrared_active_frequencies_cm-1": [74, 98, 102, 128, 129, 141, 145, 146, 180, 208, 212, 220, 226, 236, 243, 244, 266, 274, 278, 279, 300, 327, 346, 371, 383, 414, 425, 461, 478, 493, 519, 526, 555, 576, 581, 603, 610, 641, 708, 725, 741, 796, 824, 827, 842, 855, 881, 889, 909, 920, 923, 1028, 1031, 1049, 1051, 1081, 1083], "permittivity_that_each_adds": [0.22, 0.09, 0.0, 0.02, 0.06, 0.41, 0.37, 0.38, 0.06, 0.05, 0.12, 0.0, 0.02, 0.03, 0.0, 0.15, 0.02, 0.22, 0.33, 0.34, 0.05, 0.0, 0.09, 0.04, 0.01, 0.01, 0.04, 0.07, 0.0, 0.0, 0.0, 0.01, 0.02, 0.03, 0.03, 0.04, 0.01, 0.06, 0.01, 0.01, 0.03, 0.18, 0.02, 0.32, 0.1, 0.0, 0.0, 0.17, 0.13, 0.0, 0.01, 0.02, 0.03, 0.01, 0.04, 0.03, 0.04], "other_optical_frequencies_cm-1": [72, 90, 92, 99, 105, 106, 112, 121, 124, 128, 132, 144, 146, 147, 151, 160, 164, 167, 170, 172, 181, 196, 197, 212, 214, 232, 232, 237, 243, 246, 252, 258, 269, 271, 273, 283, 287, 295, 304, 362, 368, 374, 384, 384, 437, 451, 472, 475, 489, 501, 507, 529, 529, 554, 573, 574, 575, 580, 617, 624, 635, 644, 654, 705, 731, 732, 737, 750, 780, 797, 804, 812, 816, 825, 845, 862, 868, 875, 876, 887, 898, 901, 912, 913, 915, 926, 929, 977, 978, 1012, 1030, 1050, 1050, 1070, 1073, 1116], "highest_polar_longitudinal_frequency_cm-1": 1138}, "structure": {"cell": {"a": 8.271, "b": 8.116, "c": 9.175}, "sites": [["Sr", "4c", 0.1117, 0.25, 0.0702], ["Ge", "8d", 0.052, 0.0528, 0.6898], ["B", "8d", 0.2408, 0.0859, 0.4183], ["O", "4c", 0.3075, 0.25, 0.4357], ["O", "4c", 0.4697, 0.25, 0.8288], ["O", "8d", 0.108, 0.0862, 0.3145], ["O", "8d", 0.1246, 0.0267, 0.8674], ["O", "8d", 0.1951, 0.0038, 0.558]], "relaxed_in": "r²SCAN", "starting_structure": "a measured one from the Crystallography Open Database"}, "ground_state": {"method": "r²SCAN", "program": "dft", "energy_above_hull_meV_per_atom": 6, "magnetic_order": "none"}, "notes_on_the_results": {"notes": ["Of the 4.56 that the ions add to the mean permittivity, 0.41 comes from the vibration at 141 cm⁻¹ (kinetic energy 56% Sr, 33% O and 11% Ge), 0.38 from that at 146 cm⁻¹ (70% Sr and 20% Ge) and 0.37 from that at 145 cm⁻¹ (60% Sr, 25% O and 14% Ge). The lowest vibration that adds 0.1 or more is at 74 cm⁻¹ (60% O and 31% Ge), and adds 0.22. The polar vibrations' mean frequency, weighted by what each adds and taken over inverse squares, is 184 cm⁻¹.", "The lowest optical vibration's kinetic energy is 56% O and 37% Sr, and the highest one's 63% B and 36% O.", "The structure's symmetry forbids piezoelectricity."]}, "run_times": {"this_property": ["r²SCAN DFPT Γ-point phonons, permittivity and Born charges with their ground state (52 atoms, 3×3×3 k-mesh, further k-points of its own for the field's response): 3.8 min on 16 vCPUs (AMD EPYC)."]}}